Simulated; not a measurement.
{"formula": "LiTl3Np2Se6", "space_group": "C2/m", "property": "relaxed structure and formation energy", "method": {"name": "r²SCAN+rVV10", "program": "dft", "known_error": "On compounds of Pa to Cm in our tests, with or without rVV10, it missed over 50 measured formation enthalpies by 0.07 to 0.08 eV per atom and 147 volumes by 2.2% on average."}, "notes": ["A learned potential took the relaxation's first steps, and DFT finished it. No distortion of lower symmetry was looked for, except any that an order of spins or orbitals brings, so the crystal may be unstable against one.", "In our tests the cohesive energies of Th to Cm missed by up to 1 eV per atom.", "Without spin–orbit coupling, which lowers free atoms of Tl, Pb, Bi and Po, the cohesive energy is too high.", "A label such as Tl1 counts that element's sites, in the structure's order.", "The formation energy is relative to bcc Li, hcp Tl, α-Np and trigonal Se.", "A partly filled 5f shell has several states in r²SCAN, and a calculation can end in one that is up to 0.1 eV per atom above the lowest, with another gap and another ranking of the magnetic orders.", "The moments on neptunium are the spins alone, without the orbital moment, which opposes the spin and is usually as large or larger. The real moments on neptunium, and their order, may be quite different, or they may vanish.", "Neptunium has no stable isotope, so this crystal is radioactive.", "r²SCAN+rVV10 can choose the wrong magnetic order, or give one to a crystal that really has none."], "structure": {"cell": {"a": 7.146, "b": 12.4, "c": 8.004, "beta": 107.07}, "sites": [["Li", "2a", 0, 0, 0], ["Tl", "2d", 0, 0.5, 0.5], ["Tl", "4h", 0, 0.1616, 0.5], ["Np", "4g", 0, 0.3329, 0], ["Se", "4i", 0.2743, 0, 0.801], ["Se", "8j", 0.2416, 0.1727, 0.2082]], "relaxed_in": "r²SCAN+rVV10", "before_relaxation": {"source": "a calculated one from the Alexandria database", "space_group": "C2/m", "cell": {"a": 7.186, "b": 12.455, "c": 8.063, "beta": 107.05}, "sites": [["Li", "2a", 0, 0, 0], ["Tl", "2d", 0, 0.5, 0.5], ["Tl", "4h", 0, 0.1621, 0.5], ["Np", "4g", 0, 0.3329, 0], ["Se", "4i", 0.2773, 0, 0.8036], ["Se", "8j", 0.2406, 0.1731, 0.2038]]}}, "values": {"formation_energy_eV_per_atom": -1.184, "cohesive_energy_eV_per_atom": 4.08, "band_gap_eV": 0.86, "gap_is_direct": false, "least_direct_gap_eV": 0.89, "density_g_per_cm3": 7.68, "volume_Å3_per_atom": 28.25, "magnetic_order": "antiferromagnetic", "kind_of_order_is_decided_in_this_method": true, "net_moment_μB_per_formula_unit": 0.0, "dimensions_of_bonding": 3, "is_polar": false, "nearest_neighbours_Å": {"Np–Se": 2.82, "Li–Se": 2.87, "Tl–Se": 3.25}, "neighbours": {"Li": "6 Se (2 at 2.87 and 4 at 2.94 Å) [LiSe₆ octahedron, angles 86 to 94°]", "Tl1": "6 Se (2 at 3.27 and 4 at 3.30 Å) [TlSe₆ octahedron, angles 77 to 103°]", "Tl2": "6 Se (2 at 3.25, 2 at 3.29 and 2 at 3.30 Å) [TlSe₆ octahedron, angles 77 to 105°]", "Np": "6 Se (2 at 2.82 and 4 at 2.83 Å) [NpSe₆ octahedron, angles 85 to 93°]", "Se1": "2 Np at 2.82 Å, 1 Li at 2.87 Å and 3 Tl (1 at 3.27 and 2 at 3.30 Å)", "Se2": "2 Np at 2.83 Å, 1 Li at 2.94 Å and 3 Tl (1 at 3.25, 1 at 3.29 and 1 at 3.30 Å)"}}, "notes_on_the_results": {"notes": ["Through its 6 Se, Li shares edges with 6 Tl and 6 Np, and corners with 6 Tl. Through its 6 Se, each Tl shares edges with 2 Li, 6 Tl and 4 Np, and corners with 2 Li and 4 Np. Through its 6 Se, Np shares edges with 3 Li, 6 Tl and 3 Np, and corners with 6 Tl.", "No energy above the hull was calculated in this method.", "Its gap is called direct or indirect in the zone of the magnetic cell, which is twice as large as the crystal's primitive cell and folds its bands. r²SCAN puts the filled 5f levels of neptunium too high and the empty ones too low, so the real gap may be much wider than r²SCAN's. The calculation leaves out spin–orbit coupling, which may narrow or close its gap. In our tests on 202 insulators with thallium, it took 0.15 eV off the gap in the median, and up to 1.0.", "The f electrons can settle in several states here, and a plain start needn't reach the lowest. So after a first relaxation and search of the magnetic orders, the DFT code searched for it, on coarse settings and with no symmetry imposed. The r²SCAN+rVV10 structure and order were then found again, starting from that search's orbitals. A lower state may still exist, as in a larger cell. Each search of the orbitals was also tried with a negligible U, of 10⁻⁶ eV, which can change where it ends. The crystal isn't compared with competing phases, since their orbitals weren't searched in that way. The ground state wasn't run with spin–orbit coupling, since such a run can't be started from chosen orbitals here."]}, "run_times": {"relaxation_and_ground_state": ["The learned potential PET-OMat, first guess at the structure, which DFT may not use (12 atoms): 13 s on 4 vCPUs (AMD EPYC).", "r²SCAN+rVV10 single point, 21 runs (spin-polarised): from 42 s (12 atoms, 36 k-points, light settings) to 5.3 min (24 atoms, 30 k-points) on 4 vCPUs (Intel Xeon), summing to 50 min.", "r²SCAN+rVV10 single point, 16 runs (spin-polarised, light settings): from 25 s (24 atoms, 50 k-points) to 8.0 min (24 atoms, 48 k-points) on 16 vCPUs, summing to 34 min.", "r²SCAN+rVV10 single point (24 atoms, 147 k-points, spin-polarised): 8.9 min on 32 vCPUs (Intel Xeon).", "r²SCAN+rVV10 relaxation, 7 runs (spin-polarised): from 3.2 min (24 atoms, 54 k-points, 2 steps) to 6.4 min (12 atoms, 4×4×4 k-mesh, 5 steps) on 16 vCPUs, summing to 29 min.", "r²SCAN+rVV10 relaxation, 2 runs (24 atoms, spin-polarised): 5.7 min (54 k-points, 5 steps) and 11 min (147 k-points, 2 steps) on 32 vCPUs (AMD EPYC).", "r²SCAN+rVV10 relaxation, 2 runs (12 atoms, spin-polarised): 6.1 min (108 k-points, 2 steps) and 8.8 min (63 k-points, 6 steps) on 4 vCPUs (Intel Xeon).", "r²SCAN+rVV10 search for the lowest filling of the orbitals, 6 runs (spin-polarised, light settings): from 41 s (12 atoms, 8 k-points) to 13 min (24 atoms, 4 k-points) on 4 vCPUs (Intel Xeon), summing to 33 min.", "r²SCAN+rVV10 single point with band energies, 2 runs (24 atoms, 54 k-points, spin-polarised): 5.4 min (bands at 79 k-points) and 7.3 min (bands at 46 k-points) on 16 vCPUs (Intel Xeon).", "Together these used 40 vCPU-hours."]}}